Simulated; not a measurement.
{"formula": "LaRhF6", "space_group": "Fm-3m", "property": "infrared spectrum", "method": {"name": "r²SCAN, from the harmonic vibrations at Γ and the Born charges", "program": "dft", "known_error": "In our tests of r²SCAN on 200 measured infrared and Raman lines of 41 crystals, half of the frequencies were within 1.6% and nine in ten within 7%, soft ones worst, but no intensity was compared with a measurement."}, "notes": ["By symmetry, the optical modes are A1g + Eg + T2g, seen in Raman spectra alone; 3T1u, seen in infrared spectra alone; and T1g + T2u, seen in neither.", "Only a few kinds of bond are examined in naming a mode's motion, so it may also stretch others.", "The lines are at their harmonic, transverse frequencies, and a negative one is imaginary. Stability away from Γ wasn't calculated. Intensities are areas, averaged over directions and for a mole of the formula as it's written. A relative one has the largest as 100, and is null where symmetry forbids the line. Only the main shares of the kinetic energy are given.", "The remaining notes are on the crystal's structure and ground state.", "In our tests on compounds of Rh, Ir, Pd, Pt or Au with oxygen or a halogen, the gap in r²SCAN was typically 30 to 50% narrower than HSE06's, which may itself be too wide."], "caution": "Some of these results are doubtful; see the notes after them.", "values": {"infrared_active_lines": 3, "strongest_line_cm-1": 503, "its_intensity_km_per_mol": 2780, "total_intensity_km_per_mol": 3269, "highest_polar_longitudinal_frequency_cm-1": 621, "lines": [{"frequency_cm-1": -28, "symmetry": "T1g", "relative_intensity": null, "raman_active": false, "kinetic_energy": "F 100%", "motion": "turns RhF₆ groups"}, {"frequency_cm-1": 169, "symmetry": "T1u", "relative_intensity": 15, "raman_active": false, "kinetic_energy": "La 52%, F 42%"}, {"frequency_cm-1": 194, "symmetry": "T2g", "relative_intensity": null, "raman_active": true, "kinetic_energy": "F 100%", "motion": "bends RhF₆ groups"}, {"frequency_cm-1": 194, "symmetry": "T2u", "relative_intensity": null, "raman_active": false, "kinetic_energy": "F 100%", "motion": "bends RhF₆ groups"}, {"frequency_cm-1": 276, "symmetry": "T1u", "relative_intensity": 3, "raman_active": false, "kinetic_energy": "F 52%, Rh 39%", "motion": "bends RhF₆ groups"}, {"frequency_cm-1": 503, "symmetry": "T1u", "relative_intensity": 100, "raman_active": false, "kinetic_energy": "F 74%, Rh 26%", "motion": "stretches Rh–F antisymmetrically"}, {"frequency_cm-1": 546, "symmetry": "Eg", "relative_intensity": null, "raman_active": true, "kinetic_energy": "F 100%", "motion": "stretches Rh–F antisymmetrically"}, {"frequency_cm-1": 627, "symmetry": "A1g", "relative_intensity": null, "raman_active": true, "kinetic_energy": "F 100%", "motion": "stretches Rh–F symmetrically"}]}, "structure": {"cell": {"a": 8.586}, "sites": [["La", "4a", 0, 0, 0], ["Rh", "4b", 0.5, 0.5, 0.5], ["F", "24e", 0.2702, 0, 0]], "relaxed_in": "r²SCAN", "starting_structure": "a calculated one from the Alexandria database"}, "ground_state": {"method": "r²SCAN", "program": "dft", "energy_above_hull_meV_per_atom": 105, "magnetic_order": "none"}, "notes_on_the_results": {"notes": ["The Born charges, as means over directions and each element's atoms, are 4.43 for La, 3.03 for Rh and −1.24 for F. A line's dipole needn't follow from the mean Born charges, since their principal values run from −2.83 to −0.45 for F. A flat surface's strongest phonon polariton, at which the permittivity is −1, lies at 588 cm⁻¹.", "The lowest vibration at Γ, at 28i cm⁻¹, is too near zero to tell whether the crystal would distort."]}, "run_times": {"this_property": ["r²SCAN DFPT Γ-point phonons, permittivity and Born charges with their ground state (8 atoms, 5×5×5 k-mesh, further k-points of its own for the field's response): 20 s on 16 vCPUs (Intel Xeon)."]}}